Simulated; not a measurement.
{"series": "The resistance of the (30-31)[1-210] symmetric tilt boundary in hcp conductors", "what_changes": "the conductor, and with it any crystal structure and the boundary's lowest form, such as which element lies on its plane", "about": "These values are gathered from the members' own records, and the series may have further members that aren't given here. A pair of members is compared in the methods that have both. The methods disagree on it if two put it in opposite orders, each by more than any stated margin, and it's otherwise too close to tell if one is within that margin. Signs are counted likewise. A percentage is null where the mean size is within the margin. Agreement between methods doesn't show that they're right.", "quantities": [{"quantity": "the specific resistance at 300 K, in fΩ m²", "methods_and_checks": [{"for": ["Co (hcp)"], "about": "The resistance leaves out the perfect crystals' ballistic one. In a magnet each spin's resistance is found alone, and the two are combined in parallel. This method missed its lab check. As a share of what measured polycrystals show for each boundary crossed, which is itself uncertain by up to twofold, the median resistance of clean coincidence boundaries was about 90% in Al, 20% in Cu and 20% in Ni. Against less certain measurements it was about 50% in Au and 80% in Mo. Aluminium's coherent twin resisted 9 times as much as in its one measurement, in each of two programs. Earlier studies by this method missed too, as real boundaries in bulk metals resisted more than the calculated ones."}, {"for": ["Hf (hcp)", "Os (hcp)", "Re (hcp)"], "about": "Landauer transmission from plane-wave DFT, in r²SCAN, PBEsol, LAK (the meta-GGA of Lebeda, Aschebrock and Kümmel) and PBEsol+SOC (with spin–orbit coupling), across one flat, ordered boundary that r²SCAN relaxed from potentials' proposals. The resistance leaves out the perfect crystals' ballistic one. This method missed its lab check. As a share of what measured polycrystals show for each boundary crossed, which is itself uncertain by up to twofold, the median resistance of clean coincidence boundaries was about 90% in Al, 20% in Cu and 20% in Ni. Against less certain measurements it was about 50% in Au and 80% in Mo. Aluminium's coherent twin resisted 9 times as much as in its one measurement, in each of two programs. Earlier studies by this method missed too, as real boundaries in bulk metals resisted more than the calculated ones."}, {"for": ["Ru (hcp)", "Zr (hcp)"], "about": "Landauer transmission from plane-wave DFT, in r²SCAN, PBEsol and LAK (the meta-GGA of Lebeda, Aschebrock and Kümmel), across one flat, ordered boundary that r²SCAN relaxed from potentials' proposals. The resistance leaves out the perfect crystals' ballistic one. This method missed its lab check. As a share of what measured polycrystals show for each boundary crossed, which is itself uncertain by up to twofold, the median resistance of clean coincidence boundaries was about 90% in Al, 20% in Cu and 20% in Ni. Against less certain measurements it was about 50% in Au and 80% in Mo. Aluminium's coherent twin resisted 9 times as much as in its one measurement, in each of two programs. Earlier studies by this method missed too, as real boundaries in bulk metals resisted more than the calculated ones."}, {"for": ["Ti (hcp)"], "about": "Landauer transmission from plane-wave DFT, in r²SCAN, PBEsol and LDA, across one flat, ordered boundary that r²SCAN relaxed from potentials' proposals. The resistance leaves out the perfect crystals' ballistic one. This method missed its lab check. As a share of what measured polycrystals show for each boundary crossed, which is itself uncertain by up to twofold, the median resistance of clean coincidence boundaries was about 90% in Al, 20% in Cu and 20% in Ni. Against less certain measurements it was about 50% in Au and 80% in Mo. Aluminium's coherent twin resisted 9 times as much as in its one measurement, in each of two programs. Earlier studies by this method missed too, as real boundaries in bulk metals resisted more than the calculated ones."}], "members": [{"member": "Co (hcp)"}, {"member": "Hf (hcp)", "r²SCAN": 2.95, "PBEsol": 2.8, "LAK": 3.1, "PBEsol+SOC": 2.82}, {"member": "Os (hcp)", "note": "In the transmission's longer slab r²SCAN leaves a force of 0.15 eV/Å on a relaxed atom.", "r²SCAN": 1.08, "PBEsol": 1.06, "LAK": 1.17, "PBEsol+SOC": 1.12}, {"member": "Re (hcp)", "note": "The bicrystal in which it was searched was distorted even in its grains' middles, so thicker grains may have another form. In the transmission's longer slab r²SCAN leaves a force of 0.11 eV/Å on a relaxed atom.", "r²SCAN": 1.09, "PBEsol": 1.03, "LAK": 1.28, "PBEsol+SOC": 1.18}, {"member": "Ru (hcp)", "note": "Few or none of the search's random starts led straight to this form, so a lower one may well exist. In the transmission's longer slab r²SCAN leaves a force of 0.18 eV/Å on a relaxed atom.", "r²SCAN": 0.698, "PBEsol": 0.704, "LAK": 0.699}, {"member": "Ti (hcp)", "note": "In PBEsol and LDA: the program warned of lost moment.", "r²SCAN": 3.18, "PBEsol": 2.44, "LDA": 2.4}, {"member": "Zr (hcp)", "note": "Few or none of the search's random starts led straight to this form, so a lower one may well exist. The bicrystal in which it was searched was distorted even in its grains' middles, so thicker grains may have another form.", "r²SCAN": 2.14, "PBEsol": 2.02, "LAK": 2.17}]}]}